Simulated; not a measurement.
{"formula": "PdGeTe", "space_group": "Pca2_1", "property": "band gap", "method": {"name": "HSE06, without phonons or spin–orbit coupling, but for the values that name the coupling", "program": "dft", "known_error": "In our tests HSE06 closed several narrow gaps, of up to 0.3 eV, and an optical one of 0.75 eV. A zero can also be false where the real crystal has a lower symmetry."}, "notes": ["The calculation keeps the crystal's symmetry, so it could miss a gap that needs orbitals or charges to order, or atoms to pair."], "caution": "The crystal's structure or ground state is in some doubt; see the notes after the results.", "structure": {"cell": {"a": 6.318, "b": 6.366, "c": 6.313}, "sites": [["Pd", "4a", 0.0156, 0.2301, 0], ["Ge", "4a", 0.1242, 0.1185, 0.3694], ["Te", "4a", 0.1221, 0.6382, 0.1161]], "relaxed_in": "r²SCAN", "starting_structure": "a calculated one, made by putting other elements into a structure from the Materials Project or the Crystallography Open Database and relaxing it with the learned potential PET-OMat"}, "values": {"band_gap_eV": 0.0, "band_gap_with_spin_orbit_eV": 0.0}, "ground_state": {"method": "r²SCAN", "program": "dft", "energy_above_hull_meV_per_atom": 25, "band_gap_eV": 0.0, "band_gap_with_spin_orbit_eV": 0.0, "magnetic_order": "none"}, "notes_on_the_results": {"notes": ["The valence and conduction bands overlap, by at least 0.53 eV.", "When HSE06 is made self-consistent with spin–orbit coupling, any gap is still under 0.05 eV.", "The remaining notes are on the crystal's structure and ground state.", "The crystal lies 25 meV per atom above another structure of this formula, one built by analogy in space group Pbca."]}, "run_times": {"this_property": ["HSE06 single point with band energies (12 atoms, 54 k-points, bands at 8 k-points): 33 s on 16 vCPUs (AMD EPYC).", "HSE06 single point (12 atoms, 54 k-points): 30 s on 16 vCPUs (AMD EPYC).", "HSE06+SOC single point with band energies (12 atoms, 54 k-points, bands at 3 k-points): 4.7 min on 32 vCPUs (AMD EPYC).", "Together these used 2.8 vCPU-hours."]}}